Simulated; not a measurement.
{"property": "energy of a planar fault", "host": "InP", "host_structure": "zinc-blende", "fault": "intrinsic stacking fault on (1 1 1)", "condition": "2×10²⁰ free holes per cm³", "series": ["The intrinsic stacking fault on (1 1 1) in zinc-blende InP, by free carriers"], "definition": "The energy is the excess over the perfect crystal, for each unit of the fault's area. The carriers have a uniform background of opposite charge in place of dopants, in the neutral crystal's lattice. The smearing weakens their binding, and a deep level can draw only on the carriers of this short cell.", "method": "r²SCAN, with plane waves and PAW, in a periodic cell of 28 atoms with no vacuum, and one fault in its 48 Å. The stacking defines the structure, so none was searched for. The atoms and the cell relaxed along the normal, keeping the threefold symmetry. The plane waves faded out smoothly about a cutoff of 360 eV, with Gaussian smearing of 0.1 eV, and energies are taken to zero width. It was relaxed on 12×12×1 k-points, and its energy is on 24×24×2. The DFT code's search for lower electronic states ran on each final structure, and included magnetic ones. HSE06, PBEsol and LDA repeated it as single points on r²SCAN's structures, at 300, 300 and 300 eV. The structures were scaled by 0.995 for PBEsol and 0.987 for LDA, which brings the pure host to that functional's own volume. HSE06 took the coarser mesh, and its energies add r²SCAN's change from that to the finer one. There is no spin–orbit coupling, and no vibration or temperature. Neighbours are listed out to 3.12 Å, or to 1.22 times the nearest one's distance if that is more.", "known_errors": "Against measured intrinsic, I2 and single Shockley faults in 20 semiconductors, the median error was 10% (6 mJ/m²) in r²SCAN, 11% in HSE06, 18% in PBEsol and 29% in LDA. r²SCAN missed by a factor of 1.7 to 4.6 in ZnO, where it was low, and in GaN, InN, BeO, ZnS and ZnSe, where it was high. Other stackings' energies weren't checked. Cells half as long again moved 14 faults' energies by 1.2 mJ/m² (0.5%) on average, and at most by 9 (2.5%). The effect of strain or of carriers hasn't been checked against measurements.", "fault_energy_mJ_per_m2": {"r2SCAN": 19.9, "HSE06": 17.0, "PBEsol": 19.7, "LDA": 22.9}, "agreement": "The methods agree on the sign. They span 5.9, or 30% of their mean size.", "at_the_fault_r2SCAN": {"energy_for_each_cell_of_the_plane_meV": 18.8, "area_of_that_cell_ang2": 15.11, "on_the_coarser_mesh_mJ_per_m2": 19.4, "expansion_along_the_normal_ang": 0.026, "layers_by_cubic_or_hexagonal_stacking": "cccccchhcccccc", "nearest_inequivalent_atoms": [{"element": "P", "height_ang": -3.85, "stacking": "cubic", "neighbours_ang": "4 In at 2.558", "bader_charge_e": -0.97}, {"element": "In", "height_ang": -2.99, "stacking": "hexagonal", "neighbours_ang": "3 P at 2.559, 1 P at 2.564", "bader_charge_e": 0.98}, {"element": "P", "height_ang": -0.43, "stacking": "hexagonal", "neighbours_ang": "4 In at 2.561", "bader_charge_e": -0.98}, {"element": "In", "height_ang": 0.43, "stacking": "hexagonal", "neighbours_ang": "4 P at 2.561", "bader_charge_e": 0.99}, {"element": "P", "height_ang": 2.99, "stacking": "hexagonal", "neighbours_ang": "3 In at 2.558, 1 In at 2.563", "bader_charge_e": -0.97}, {"element": "In", "height_ang": 3.85, "stacking": "cubic", "neighbours_ang": "4 P at 2.558", "bader_charge_e": 0.98}]}, "perfect_crystal_r2SCAN": {"space_group": "F-43m (216)", "unstrained_cell_to_which_the_indices_refer": {"a_ang": 5.907, "b_ang": 5.907, "c_ang": 5.907, "alpha": 90.0, "beta": 90.0, "gamma": 90.0}, "bulk_modulus_at_fixed_shape_and_sites_GPa": 68, "unstrained_gap_eV": 1.03, "atoms": [{"element": "P", "neighbours_ang": "4 In at 2.558", "bader_charge_e": -0.97}, {"element": "In", "neighbours_ang": "4 P at 2.558", "bader_charge_e": 0.98}]}, "structure_r2SCAN": {"space_group": "P3m1 (156)", "cell_ang": [[4.177, 0.0, 0.0], [2.088, 3.617, 0.0], [0.0, 0.0, 47.771]], "atoms_ang": ["In 0.000 0.000 -0.013", "P 0.000 0.000 2.545", "In 4.177 2.411 3.398", "P 4.177 2.411 5.956", "In 2.088 1.206 6.809", "P 2.088 1.206 9.366", "In 0.000 0.000 10.220", "P 0.000 0.000 12.777", "In 4.177 2.411 13.630", "P 4.177 2.411 16.188", "In 2.088 1.206 17.041", "P 2.088 1.206 19.598", "In 0.000 0.000 20.455", "P 0.000 0.000 23.019", "In 2.088 1.206 23.877", "P 2.088 1.206 26.440", "In 0.000 0.000 27.294", "P 0.000 0.000 29.850", "In 4.177 2.411 30.704", "P 4.177 2.411 33.261", "In 2.088 1.206 34.115", "P 2.088 1.206 36.672", "In 0.000 0.000 37.526", "P 0.000 0.000 40.083", "In 4.177 2.411 40.936", "P 4.177 2.411 43.494", "In 2.088 1.206 44.347", "P 2.088 1.206 46.905"]}, "run_times": ["r²SCAN relaxation of the perfect crystal, in the DFT code (2 atoms): 7 s on 8 vCPUs (AMD EPYC).", "r²SCAN relaxation of a fault, with single points of it and of the perfect crystal, in the DFT code (28 atoms): 340 s on 16 vCPUs (AMD EPYC).", "HSE06 single points on r²SCAN's structures, in the DFT code (28 atoms): 366 s on 16 vCPUs (AMD EPYC).", "PBEsol search for the perfect crystal's volume, in the DFT code (2 atoms): 4 s on 8 vCPUs (AMD EPYC).", "PBEsol single points on r²SCAN's structures, in the DFT code (28 atoms): 230 s on 16 vCPUs (Intel Xeon).", "LDA search for the perfect crystal's volume, in the DFT code (2 atoms): 4 s on 8 vCPUs (AMD EPYC).", "LDA single points on r²SCAN's structures, in the DFT code (28 atoms): 191 s on 16 vCPUs (AMD EPYC)."]}